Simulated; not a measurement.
{"formula": "Ti5Co2", "space_group": "C2/c", "property": "optical response and colour of a metal", "method": {"name": "r²SCAN", "program": "dft", "known_error": "In our tests on 21 metals, its reflectance near 633 nm missed the measured one by 4 percentage points in the median, but by 19 to 28 in copper, TiN and AuAl₂, and in an earlier test by 38 in VN."}, "notes": ["The spectrum is that of independent particles, without local fields or spin–orbit coupling. The free electrons' damping isn't calculated, but taken as 0.1 eV. The transitions between bands are smeared by 0.1 eV, and their lifetimes, which would smooth peaks and dips, are left out.", "A reflectance is a flat surface's at normal incidence, and the colour is that of its mirror reflection in daylight. They and ε are means over polarisations. The film is free-standing and has that mean ε, and the sunlight is AM1.5G. The sphere is far smaller than the wavelength, and a value for a range is a mean over photon energy. The dip is the lowest clear local minimum from 390 to 750 nm, and its place is only rough.", "The lowest plasmon is taken as the first energy at which ε₁ rises through zero with an ε₂ under 2, or under 5 if that zero is sharp. The strongest peak of energy loss can lie far higher. Over 8 eV ε₁ often grazes zero, so the plasmon can be many eV wide, and another zero could have counted. Its energy hasn't been tested against measurement.", "The remaining notes are on the crystal's structure and ground state.", "r²SCAN puts the magnetic metals Cr, Fe and Co too low in energy beside many of their compounds, so one that has been made can seem unstable, most of all where that element is among its competing phases."], "values": {"unscreened_plasma_energy_of_free_electrons_eV": 1.58, "least_unscreened_plasma_energy_over_polarisations_eV": 1.18, "polarisation_of_plasmon_and_onset": "in the direction in which the crystal conducts best", "lowest_plasmon_eV": 15.73, "interband_onset_eV": null, "reflectance_percent": {"450 nm": 56, "550 nm": 53, "633 nm": 55, "650 nm": 55}, "permittivity_at_633_nm": {"ε1": 5.0, "ε2": 26}, "dip_in_reflectance": {"wavelength_nm": 550, "reflectance_percent": 53}, "interband_ε2": {"0.5 eV": 58, "0.75 eV": 53, "1 eV": 43, "1.25 eV": 37, "1.5 eV": 35, "2 eV": 25, "3 eV": 24, "5 eV": 8.3}, "colour_CIELAB": {"L*": 78, "a*": 2, "b*": -2, "C*": 3}, "sunlight_absorbed_by_an_opaque_piece_percent": 42, "daylight_through_a_10_nm_film_percent": 18, "width_of_hyperbolic_range_eV": 0.0, "absorption_of_a_small_sphere_in_water_um2_per_um3": {"400 to 700 nm": 9.9, "700 to 1350 nm": 3.7}, "mean_interband_ε2_from_800_to_2500_nm": 44}, "structure": {"cell": {"a": 13.648, "b": 5.577, "c": 5.618, "beta": 92.93}, "sites": [["Ti", "4e", 0, 0.0338, 0.25], ["Ti", "8f", 0.0916, 0.3703, 0.9574], ["Ti", "8f", 0.2242, 0.0522, 0.2804], ["Co", "8f", 0.1131, 0.2272, 0.5329]], "relaxed_in": "r²SCAN", "starting_structure": "a calculated one from the Alexandria database"}, "ground_state": {"method": "r²SCAN", "program": "dft", "energy_above_hull_meV_per_atom": 108, "magnetic_order": "none"}, "notes_on_the_results": {"notes": ["The free electrons' plasma energy is 1.58 eV (1.9 at 17° from c, 1.6 at 14° from a and 1.2 along b). The plasmon is given for light polarised in the direction in which the crystal conducts best. That polarisation's ε₁ first rises through zero at 0.21 eV, but with an ε₂ of 96 that is too damped to count as a plasmon. The lowest zero that is sharp, or has little loss, is the plasmon at 15.73 eV.", "For light polarised in the direction in which the crystal conducts best, the ε₂ of the transitions between bands is already over 1 at 0.3 eV, the lowest energy that is looked at, so no onset is given. A clear window, in which it stays under 1 just above the plasmon, is looked for only where the plasmon lies under 5 eV.", "At 633 nm, depending on the polarisation, the reflectance runs from 51 to 57%, a contrast of 6 points.", "The absorption of a small sphere of it in water has no strong, clear peak between 0.5 and 5 eV, but rises to 60 μm² per μm³ by 5 eV. The sphere's plasmon needs ε₁ near −3.5 and a small ε₂.", "From 2.69 eV to 3.16 eV, ε₁ is negative for one polarisation and positive for another, and that is the widest of several such stretches. But to count as hyperbolic it has to be larger in size than ε₂ in both, and no such range is 0.05 eV wide. Within that stretch it comes nearest at 2.80 eV, where ε is −1.8 + 26i along b and 3.7 + 25i at 31° from a."]}, "run_times": {"this_property": ["r²SCAN single point with independent-particle optics (14 atoms, 288 k-points, 230 bands, k·p interpolation between the k-points): 4.2 min on 16 vCPUs (Intel Xeon)."]}}